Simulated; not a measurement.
{"formula": "Sr2PbO4", "space_group": "Pbam", "property": "orbital make-up of the electronic states", "method": {"name": "r²SCAN, with Löwdin's projections of the states", "program": "our DFT code", "known_error": "In our tests on 61 crystals, our DFT code and VASP agreed within 0.05 eV on a centre and 1 point on a share nine times in ten, but another choice of orbitals often changes a share by 10 to 60% of itself, and typically moves a centre by 0.1 eV, or by 0.3 for an early metal's d and 0.7 for a metal's p."}, "notes": ["Our DFT code projects the states on free atoms' orbitals, made orthogonal by Löwdin's method, and our own script averages over energy, so counts and shares are approximate.", "A shell's centre is the mean energy of the middle 80% of its filled states, over all its element's atoms, and its marks are the means around their 10% and 90% points. Its count includes its share of the bonds, so a formally empty shell has one too.", "What a shell has below the lowest energy that is counted, as in the 2s bands of N, O and F, is left out, so its count can be short.", "Energies are from the valence-band top, and states are counted down to −12 eV, or −17 for Pb 6s. A shell may have gaps between its marks, so its centre is a mean and needn't be a level. Weight in a distant band can pull a mark far out, and the centre too.", "The shares of the highest filled and the lowest empty state are means over any states that are degenerate with them. Those within 0.3 eV can differ, since a flatter band nearby can outweigh that state.", "The rest of the states lies in shells that aren't named, such as most elements' outer s, or in no orbital, as between the atoms. At the lowest empty state it is so large that the named shells are a poor description. Most metals' empty p shells aren't projected on, so their neighbours' counts and shares take in part of that weight.", "The empty d shell of Sr is projected on for the shares, and not for the counts.", "The d shell of Sr is wide enough to take in part of the neighbours' states, so its weight in the filled states can be too high.", "These states are calculated without spin–orbit coupling, which would split Pb 6p.", "The remaining notes are on the crystal's structure and ground state.", "The gap in r²SCAN is typically 20 to 30% too narrow, by our tests."], "caution": "The crystal's structure or ground state is in some doubt; see the notes after the results.", "structure": {"cell": {"a": 6.168, "b": 10.132, "c": 3.512}, "sites": [["Sr", "4g", 0.0742, 0.3191, 0], ["Pb", "2b", 0, 0, 0.5], ["O", "4g", 0.2247, 0.0508, 0], ["O", "4h", 0.1329, 0.8072, 0.5]], "relaxed_in": "r²SCAN", "starting_structure": "a measured one from the Crystallography Open Database"}, "values": {"filled_shells": {"Pb 6s": {"electrons_per_atom": 1.0, "centre_eV": -6.21, "lower_mark_eV": -7.2, "upper_mark_eV": -5.8}, "Pb 6p": {"electrons_per_atom": 0.9, "centre_eV": -2.6, "lower_mark_eV": -3.1, "upper_mark_eV": -1.8}, "O 2p": {"electrons_per_atom": 5.1, "centre_eV": -1.18, "lower_mark_eV": -3.1, "upper_mark_eV": -0.3}}, "shares_within_0.3_eV_of_the_valence_band_top_percent": {"O 2p": 93, "Sr 4d": 3, "the rest": 4}, "shares_within_0.3_eV_of_the_conduction_band_bottom_percent": {"O 2p": 37, "Pb 6s": 21, "Sr 4d": 6, "the rest": 35}, "shares_of_the_highest_filled_state_percent": {"O 2p": 94, "Sr 4d": 2, "the rest": 4}, "shares_of_the_lowest_empty_state_percent": {"O 2p": 33, "Pb 6s": 20, "Sr 4d": 7, "the rest": 40}}, "ground_state": {"method": "r²SCAN", "program": "our DFT code", "energy_above_hull_meV_per_atom": 0, "magnetic_order": "none"}, "notes_on_the_results": {"notes": ["The remaining notes are on the crystal's structure and ground state.", "Learned potentials relaxed some other structures of this formula and put them higher, and DFT didn't calculate them, so one may still be lower."]}, "run_times": {"this_property": ["Our DFT code, r²SCAN single point with density of states, 2 runs (14 atoms, 84 k-points, 864-point k-mesh for the density of states): 21 s each on 16 vCPUs (AMD EPYC).", "Of these, the runs added for the analysis of the shells (methods run: r²SCAN) used 5.6 vCPU-minutes.", "Of these, the runs added for the analysis of the band edges (methods run: r²SCAN) used 5.6 vCPU-minutes.", "A calculation may also rest on runs that weren't added for it."]}}